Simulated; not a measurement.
{"material": "amorphous Si oxynitride with 90% N", "nominal_atomic_percent": {"N": 52.17, "O": 5.8, "Si": 42.03}, "how_its_cells_were_made": "The learned potential PET-MAD-S 1.6 cooled 6 melts of about 100 atoms (starting temperature 3800 to 4100 K) at 83 to 91 K/ps, with its pressure corrected to DFT's, to 45% of their starting temperature, and then to 300 K in a few ps. VASP, in r²SCAN+rVV10 without spin, then relaxed each glass's atoms and volume at 0 K. Springs kept the hot anions from pairing. So fast a quench leaves more disorder than a real glass has, and the composition may really crystallise or unmix.", "cell": "Number 6 of 6. One cell's values scatter about the glass's.", "atoms_in_the_cell": {"N": 52, "O": 6, "Si": 42}, "structure": {"method": "A learned potential's quench, last relaxed in r²SCAN+rVV10 by our DFT code.", "cubic_cell_side_angstrom": 10.36, "positions_angstrom": {"N": [[1.98, 1.7, 4.79], [10.25, 4.5, 2.18], [9.2, 4.96, 9.91], [6.75, 0.53, 6.72], [4.62, 5.49, 7.9], [4.81, 10.0, 8.76], [10.11, 2.36, 0.51], [2.43, 0.08, 7.03], [5.67, 6.47, 1.78], [6.38, 9.33, 1.41], [0.88, 4.06, 4.68], [3.78, 8.35, 2.16], [4.99, 2.75, 2.06], [10.33, 1.39, 6.24], [1.59, 4.01, 10.15], [3.78, 2.64, 8.87], [10.09, 9.89, 8.19], [6.41, 4.46, 3.82], [10.17, 5.22, 7.31], [3.5, 7.95, 7.54], [7.47, 9.46, 9.03], [3.35, 5.57, 1.16], [4.73, 7.51, 10.09], [2.5, 6.53, 3.74], [0.37, 9.85, 1.13], [8.17, 0.55, 1.25], [7.14, 5.31, 6.56], [8.74, 7.2, 7.62], [1.12, 1.46, 8.75], [4.1, 9.06, 4.91], [2.14, 2.74, 2.27], [1.86, 3.21, 7.17], [10.13, 1.0, 3.12], [2.16, 9.06, 9.57], [7.7, 2.55, 5.6], [4.86, 6.41, 5.34], [8.84, 5.06, 4.91], [3.67, 4.04, 4.24], [6.07, 1.51, 10.21], [6.92, 7.46, 4.05], [7.76, 3.53, 0.94], [5.46, 4.37, 10.16], [8.97, 8.97, 3.06], [1.58, 9.09, 3.54], [6.12, 3.13, 7.74], [9.93, 7.68, 9.69], [2.39, 5.66, 6.24], [10.22, 6.86, 4.05], [1.41, 7.03, 1.05], [6.11, 8.08, 6.78], [8.65, 2.21, 8.48], [8.22, 6.14, 2.36]], "O": [[1.57, 8.19, 5.88], [5.32, 2.03, 4.64], [2.15, 6.14, 8.9], [7.02, 0.23, 3.9], [3.47, 1.01, 0.42], [3.64, 0.58, 2.93]], "Si": [[2.23, 3.17, 3.96], [3.56, 1.77, 1.84], [8.79, 4.95, 1.29], [4.53, 1.21, 9.5], [6.66, 1.24, 5.13], [6.99, 0.03, 0.11], [8.98, 8.64, 8.58], [3.31, 9.45, 3.38], [0.91, 3.38, 1.26], [7.29, 2.17, 7.31], [5.13, 3.33, 3.67], [3.81, 8.6, 9.1], [3.43, 5.63, 4.87], [8.65, 7.39, 3.49], [3.14, 6.3, 7.61], [5.77, 6.26, 6.85], [1.78, 1.6, 6.5], [9.93, 1.22, 7.92], [1.46, 10.14, 8.47], [0.26, 1.58, 4.61], [8.76, 5.88, 6.49], [9.79, 0.96, 1.33], [6.12, 3.04, 0.74], [7.41, 4.2, 5.22], [0.18, 9.66, 2.82], [8.85, 3.19, 9.93], [1.33, 7.61, 4.4], [4.99, 3.9, 8.56], [10.16, 5.1, 3.82], [1.12, 4.53, 6.42], [2.97, 8.98, 6.29], [5.55, 7.97, 5.12], [4.87, 5.82, 0.44], [2.03, 5.65, 0.08], [6.63, 6.02, 3.06], [6.27, 9.56, 7.75], [2.8, 6.92, 2.09], [9.69, 6.19, 8.77], [2.09, 2.9, 8.87], [0.86, 8.43, 0.21], [5.24, 8.09, 1.31], [7.59, 9.91, 2.53]]}}, "density": {"method": "The volume that VASP's r²SCAN+rVV10 gave after the learned potential's quench.", "known_error": "It was 4% from the measured density (root mean square) in 45 oxide glasses and dense films.", "g_per_cm3": 2.99}, "thermal_conductivity": {"method": "Calculated by the harmonic theory of Allen and Feldman, in r²SCAN+rVV10 without spin, by our plane-wave PAW DFT code. That relaxed the cell's atoms again at its volume, to 0.003 eV/Å, and found its force constants by perturbation theory, at 500 eV and Γ. They were interpolated to 4×4×4 wavevectors, with the long-ranged forces of the Born charges. A mode's diffusivity sums its couplings to the others by the heat flux, and we gave that sum's delta function a Gaussian's standard deviation of 1.9 meV, which is four spacings of the lower half of the modes. The modes have Bose–Einstein statistics, and the structure is frozen at every temperature. Anharmonicity, the long free paths of sound waves, any electrons' heat and a film's interfaces are left out.", "known_error": "It usually reads low, and it failed its check on films. For about 55 bulk oxide glasses at room temperature, it gave a median 0.8 of the measured value, and 0.65 to 1.1 for eight in ten. About a quarter of those were measured as diffusivities, which we multiplied by our own heat capacities. For 19 oxide and nitride films the median was 0.8 too, but that range was 0.5 to 1.6, and it predicted the changes between one laboratory's films no better than assuming none. In–Zn and In–Ga–Zn oxides read 0.45 to 0.75, and no oxide of Hf or Zr could be checked. Other temperatures are nearly unchecked, and the cold values can be much lower still, as Si₃N₄'s was at 100 K.", "cautions": ["Some of these results are doubtful; see the notes after them."], "at_300_k_w_per_m_k": 1.47, "along_x_y_and_z_at_300_k_w_per_m_k": [1.4, 1.51, 1.51], "by_temperature_w_per_m_k": {"100 K": 0.514, "150 K": 0.854, "200 K": 1.12, "250 K": 1.32, "300 K": 1.47, "400 K": 1.68, "500 K": 1.8, "600 K": 1.88}, "notes_on_the_results": {"cautions": ["In this cell, halving or doubling the Gaussian changes the value at 100 K by 16%."]}}, "dielectric_response": {"method": "Perturbation theory in r²SCAN+rVV10 by our DFT code, on a shifted 2×2×2 mesh, with the ions' part from the harmonic modes at Γ. One soft mode can dominate that part in a cell.", "known_error": "These weren't themselves checked against measurements. In 356 oxide cells both constants were a median 2% above those of a method in VASP, whose static constant erred by about 25% against measured oxides. That one was 1.6 to 1.8 times too high for five of nine films with much La or Zr, and only 0.4 to 0.6 of the four highest measured constants, those of Nb₂O₅, SrTa₂O₆, LaLuO₃ and a bismuth borate.", "electronic_dielectric_constant": 3.96, "static_dielectric_constant": 8.49, "mean_born_charges_e": {"N": -2.44, "O": -2.04, "Si": 3.31}}, "run_times": ["r²SCAN+rVV10 relaxation, perturbation theory with a field and Allen–Feldman sums in our DFT code (100 atoms): 279 s on 16 vCPUs (AMD EPYC)."]}